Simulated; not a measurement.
{"formula": "MnPt9Sn2", "space_group": "P4/mmm", "property": "Mössbauer parameters", "of": {"nucleus": "119Sn"}, "method": {"name": "r²SCAN", "program": "dft", "known_error": "In our tests its isomer shifts missed 27 measured ones by 0.12 mm/s on average, and its splittings were typically a quarter off, and too large for tin(II)."}, "notes": ["The parameters are for atoms at rest. Velocities are for the γ ray of 23.87 keV. The splitting has the sign of eQVzz, for the excited level's tabulated quadrupole moment Q of −132 mb (Stone, IAEA, INDC(NDS)-0833, 2021).", "The hyperfine field rests on the calculated magnetic order, leaves out its orbital and dipolar parts, and isn't given as a value. At Sb in Pd₂MnSb it was 15% too large (Phys. Rev. C 13, OSTI 7362589).", "The isomer shift is against CaSnO₃ or SnO₂, from the density at the nucleus by a straight line that is fitted to the measured shifts of 27 sites. How well it ranks similar crystals hasn't been tested.", "Spin–orbit coupling is left out, which can move the gradients at and beside Pt and Sn. In our tests it moved some heavy elements' by next to nothing, and Bi's in Bi₂Se₃ by over half.", "The gradients are those of the magnetic state, whose order, uneven filling of the orbitals or slight distortion can give a site a gradient or an asymmetry that the structure's symmetry forbids.", "The remaining notes are on the crystal's structure and ground state.", "r²SCAN can give a metal moments that are too large, or that the real one lacks, and can choose the wrong order."], "structure": {"cell": {"a": 3.984, "c": 11.998}, "sites": [["Mn", "1a", 0, 0, 0], ["Pt", "1c", 0.5, 0.5, 0], ["Pt", "2e", 0, 0.5, 0.5], ["Pt", "2h", 0.5, 0.5, 0.3317], ["Pt", "4i", 0, 0.5, 0.1598], ["Sn", "2g", 0, 0, 0.3273]], "relaxed_in": "r²SCAN", "starting_structure": "a calculated one from the Alexandria database"}, "values": {"sites": {"Sn": {"isomer_shift_mm_per_s": 1.42, "quadrupole_splitting_mm_per_s": -0.07, "Vzz_1e21_V_per_m2": 0.84, "asymmetry": 0, "Vzz_axis": "along c", "contact_hyperfine_field_T": null}}}, "ground_state": {"method": "r²SCAN", "program": "dft", "energy_above_hull_meV_per_atom": 8, "magnetic_order": "ferromagnetic"}, "notes_on_the_results": {"notes": ["At Sn, a coarser mesh of k-points changes the quadrupole splitting by 0.01 mm/s.", "At Sn the calculation gives a contact hyperfine field of −5.6 T, counted as positive along the crystal's net spin moment.", "By Löwdin's projections, Sn's valence shell holds 1.45 s and 2.61 p electrons, of which the p orbital along the axis of Vzz holds 0.88 electrons, and the two across it 0.87 each on average. These counts move charge from anions to cations, so they compare only between sites with like neighbours, and to about 0.03 electron. In our tests an imbalance of under 0.2 electron followed the gradient poorly. In a few test crystals an s electron was worth about +3.6 mm/s of shift, and a p electron −0.4."]}, "run_times": {"this_property": ["r²SCAN single point with electric field gradients, 2 runs (12 atoms, spin-polarised): 32 s (486 k-points) and 59 s (972 k-points) on 16 vCPUs (AMD EPYC).", "r²SCAN single point (12 atoms, 648 k-points, spin-polarised): 48 s on 16 vCPUs (AMD EPYC).", "Together these used 37 vCPU-minutes."]}}